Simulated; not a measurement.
{"step": "SiF3I* → SiF3* + I*", "face": "tetragonal WSi₂(112)", "about": "Part of a network of reactions for the thermal atomic layer deposition of WSi2 on itself. The slab was cut from the crystal at rev-vdW-DF2's lattice (a = 3.226, c = 7.858 Å), and is 8.4 Å thick, with its lowest 57% of atoms held and Si outermost. In rev-vdW-DF2 it had the lowest surface energy of 19 endings of 9 low-index faces that aren't polar, each in its smallest cell, at chemical potentials midway between those of the film's equilibria with its two neighbouring solids. In rev-vdW-DF2's tests of this slab with Cl, CO and an adatom, a finer k-mesh than the energies' moved an energy of adsorption by up to 0.005 eV (0.3%), a wider cell (where the site was the same) by 0.04 eV (2.4%), and more held layers by 0.09 eV (5.5%), where the percentages are of those energies' mean size. Its outer atoms shift off their symmetric places, in patterns that lie within 0.02 eV a cell of one another. The film is taken to be this form of the crystal, though it may grow in another, or be amorphous.", "method": "Plane-wave PAW DFT in our DFT code. rev-vdW-DF2 made the structures and vibrations, from starts that learned potentials proposed, and r²SCAN+rVV10, optB88-vdW and RPBE are single points on those structures. optB88-vdW is close kin to rev-vdW-DF2, so their agreement shows little, and RPBE has no dispersion, so it binds large fragments too weakly. A star marks what is adsorbed. Each fragment is alone in its cell on a clean face, where a film that grows is crowded and rough. Energies are electronic, with no zero-point energy unless they say so. The slab is W24Si60, with its lowest 48 atoms held, in a cell of 1.24 nm² by 27.5 Å, with a dipole correction. Its k-mesh is 2×2 shifted for structures and 3×3 for energies, which are extrapolated from a Gaussian smearing of 0.2 eV. Each energy had a search for lower electronic states. rev-vdW-DF2's also tested for a magnet, and the other methods have spin only where it found one. Wavenumbers are with the slab held still, so by the reduced mass the stretch of a bond to one of its atoms is too low, by up to about half where that atom is much the lighter. Reactants and products are each at their lowest found, and apart, from runs that aren't among those timed here. For a metal complex that any cycle doses, a whole silane, H2, O2, O3 and N2O, that is only among the forms in which it lands from the gas. Free molecules and solids were relaxed in rev-vdW-DF2 too, in cells and meshes of their own, and each method has one cutoff for them and the slab. Atoms count as bonded within 1.22 times the sum of their covalent radii plus 0.1 Å, and hollows of different stacking aren't told apart.", "search": "The learned potential PET-MAD began 18 scans and 40 guesses with the bonds half made, and refined the lowest, which it also tried at 24 other places. Another learned potential climbed from 32 copies of the lowest tops. DFT tried 2 of the lowest paths, and a lower one may exist. Moves between sites and conformers are taken to be faster than the step. One calculator jumped between all these structures, which is the likely cause of any warning on its trajectory's energy.", "known_errors": ["Against 15 barriers of small molecules on Ru, Rh, Ir and NiAl, derived from measurements (three are those of functionals that match molecular beams, one of them RPBE), the mean absolute error was 0.41 eV (46% of the mean size) in rev-vdW-DF2, 0.50 (55%) in r²SCAN+rVV10, 0.35 (39%) in optB88-vdW and 0.16 (18%) in RPBE. On average rev-vdW-DF2 put the 7 from the gas 0.56 eV (77%) too low, the 5 splittings on the surface 0.29 eV (31%) too low and the 3 recombinations 0.28 eV (22%) too high. In rev-vdW-DF2, 29 differences between them of over 0.2 eV (0.87 on average) were 58% off, and 86% had the right sign. So rev-vdW-DF2 missed our pass mark (0.2 eV and 25%, with differences under 50% off and 85% right in sign). RPBE met it. Trends between faces are barely tested. No measured case had a halogen, a precursor or a large ligand, or was on Mo or a silicide.", "A random 162 steps were searched again on PET-MAD alone, about three times as hard and from another seed. In rev-vdW-DF2 its top was over 0.1 eV lower (about 14% of a typical barrier) in 24, and that much higher in 11. Only 10 of the lower ones were converged saddles that lead to the products, and those were at most 0.5 eV lower.", "As a test of the program alone, VASP made r²SCAN+rVV10 single points on the same structures for 1099 steps of smaller fragments without spin. Its barriers differed from our DFT code's by a mean 0.004 eV (0.6% of their mean size), and by at most 0.03."], "outcome": "The top is a saddle that was converged on DFT's forces, with a negative curvature along its mode. DFT relaxations from its two sides gave the structures before and after it. Those could stop at 0.05 eV/Å, so either may be a shelf and no true minimum.", "top_above_the_reactants_eV": {"rev-vdW-DF2": 0.28, "r²SCAN+rVV10": 0.36, "optB88-vdW": 0.27, "RPBE": 0.42, "range": "0.15 eV, 45% of their mean size (0.09 eV without RPBE)"}, "top_above_the_free_molecule_eV": {"rev-vdW-DF2": -0.1, "r²SCAN+rVV10": -0.05, "optB88-vdW": -0.19, "RPBE": 0.58, "range": "0.77 eV, 335% of their mean size (0.14 eV without RPBE)", "signs": "differ, but only by RPBE's"}, "reaction_energy_eV": {"rev-vdW-DF2": -1.47, "r²SCAN+rVV10": -1.6, "optB88-vdW": -1.47, "RPBE": -1.47, "range": "0.13 eV, 9% of their mean size (0.13 eV without RPBE)", "signs": "agree"}, "rates": {"about": "By transition-state theory, at kT/h over the highest in free energy of the top and the two sides, with no tunnelling, diffusion or count of equivalent paths. Where two fragments meet, a constant is per site, and is to be multiplied by both coverages. The adsorbate's atoms vibrate harmonically on a rigid slab, with imaginary modes and those under 50 cm⁻¹ raised to that, which understates the entropy of what is loosely bound.", "°C": [200, 300, 400], "forward": {"rev-vdW-DF2_zero_point_change_to_the_top_eV": -0.02, "rev-vdW-DF2_prefactor_over_the_top_at_300_°C_per_s": "1.7e+12", "log10_rate_constant_per_s": {"rev-vdW-DF2": [9.5, 10.0, 10.4], "r²SCAN+rVV10": [8.6, 9.3, 9.7], "optB88-vdW": [9.6, 10.1, 10.4], "RPBE": [8.0, 8.7, 9.3], "range": [1.6, 1.4, 1.1], "range_without_RPBE": [1.0, 0.8, 0.7]}}, "backward": {"rev-vdW-DF2_zero_point_change_to_the_top_eV": -0.01, "rev-vdW-DF2_prefactor_over_the_top_at_300_°C_per_s": "2.3e+12", "log10_rate_constant_per_s": {"rev-vdW-DF2": [-6.1, -2.9, -0.6], "r²SCAN+rVV10": [-8.3, -4.7, -2.2], "optB88-vdW": [-6.1, -2.8, -0.6], "RPBE": [-7.6, -4.1, -1.7], "range": [2.2, 1.9, 1.6], "range_without_RPBE": [2.2, 1.9, 1.6]}}, "from_the_gas": {"about": "Of an ideal gas that is trapped at every collision, and then either leaves or takes this step, on 15 sites a nm².", "collisions_per_site_and_s_at_10_Pa": [5500.0, 5000.0, 4600.0], "log10_chance_per_collision": {"rev-vdW-DF2": [-3.3, -3.3, -3.2], "r²SCAN+rVV10": [-3.8, -3.7, -3.6], "optB88-vdW": [-2.3, -2.5, -2.5], "RPBE": [-10.5, -9.2, -8.3], "range": [8.2, 6.7, 5.8], "range_without_RPBE": [1.5, 1.2, 1.1]}}}, "in_rev-vdW-DF2": {"apart": {"SiF3I*": "no bond to the slab", "SiF3*": "Si to 1 Si", "I*": "I to 1 Si"}, "along_the_path": {"before": {"eV_against_the_top_on_the_structures_mesh": -0.28, "parting_Si2–I5_Å": 2.41, "bonded": "no bond to the slab"}, "top": {"eV_against_the_top_on_the_structures_mesh": 0.0, "parting_Si2–I5_Å": 2.54, "bonded": "Si to 1 Si"}, "after": {"eV_against_the_top_on_the_structures_mesh": -1.67, "parting_Si2–I5_Å": 4.63, "bonded": "Si to 1 Si; I to 1 Si"}}, "at_the_top": {"bonds_to_the_slab_Å": {"Si2–Si(s)": [2.77]}, "own_bonds_Å": {"F1–Si2": 1.61, "Si2–F3": 1.61, "Si2–F4": 1.61, "Si2–I5": 2.54}, "bader_charge_e": -0.25, "bader_charges_e": {"F1": -0.86, "Si2": 2.71, "F3": -0.84, "F4": -0.86, "I5": -0.39}, "work_function_eV": {"clean": 4.63, "with_it": 5.46}, "largest_move_of_a_slab_atom_Å": 0.16, "wavenumbers_cm-1": "69i 12 22 23 57 60 128 169 196 251 341 411 751 837 880", "structure_Å": "F1 0.00 0.00 2.46; Si2 -0.07 -1.55 2.87; F3 0.03 -1.41 4.47; F4 -1.55 -2.17 2.74; I5 1.97 -3.05 2.72; Si(s) -0.09 -1.91 0.12"}}, "notes": ["SiF3I* is taken as it lands from the gas, with no full bond from its Si to the slab. A form with one may be much lower, and may be the one in which it lands on another face.", "In RPBE the reactant lies above the free molecule at this structure, so that method's rates here mean little."], "run_times": ["a search for a fragment's poses with the learned potential PET-MAD (89 atoms): 718 s on 16 vCPUs (AMD EPYC).", "a search for a step's saddles with the learned potential PET-MAD (89 atoms): 1,358 s on 16 vCPUs (AMD EPYC).", "rev-vdW-DF2 search for a saddle and its ends in our DFT code, with the learned potential PET-MAD choosing the steps, 2 runs (89 atoms): 468 to 538 s each on 16 vCPUs (AMD EPYC).", "rev-vdW-DF2 relaxation of a slab in our DFT code (84 atoms): 26 s on 16 vCPUs (AMD EPYC).", "rev-vdW-DF2 single point on a slab in our DFT code, with a search for lower electronic states, 3 runs (84 to 89 atoms): 15 to 298 s each on 16 vCPUs (AMD EPYC).", "r²SCAN+rVV10 single point on a slab in our DFT code, with a search for lower electronic states, 2 runs (84 to 89 atoms): 90 to 119 s each on 16 vCPUs (AMD EPYC).", "optB88-vdW single point on a slab in our DFT code, with a search for lower electronic states, 2 runs (84 to 89 atoms): 30 to 38 s each on 16 vCPUs (AMD EPYC).", "RPBE single point on a slab in our DFT code, with a search for lower electronic states, 2 runs (84 to 89 atoms): 39 to 54 s each on 16 vCPUs (Intel Xeon).", "searches for saddles and their ends with a learned potential, and not DFT (89 atoms): 18 s on one shared H100.", "rev-vdW-DF2 force constants of an adsorbate by finite differences in our DFT code (89 atoms): 439 s on 16 vCPUs (AMD EPYC)."]}